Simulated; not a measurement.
{"formula": "TlRu(SO4)2", "space_group": "R-3", "property": "magnetic ordering temperature, exchange couplings and magnons", "method": {"name": "r²SCAN fit to collinear orders' energies, with a classical Monte Carlo", "program": "The DFT code and UppASD 6.0.2", "known_error": "On insulators in our tests, it came within a quarter of the measured ordering temperature for 8 of 17, and was mostly too high."}, "notes": ["These values belong to the calculated collinear order, which may well not be the real one, and another order would have others.", "The couplings are from the energies of collinear orders, with the relaxed crystal held. 6 runs were made, in cells of up to 24 atoms. The k-meshes have 54 to 98 points.", "The model leaves out anisotropy, which can hold a collinear order against a small gain.", "The Curie–Weiss temperature is much rougher than an ordering temperature, and can have the wrong sign where couplings compete.", "A coupling's neighbours are the number of such pairs that an atom of its first site has, on average.", "With the same couplings, quantum spins S would have mean-field and Curie–Weiss temperatures (S + 1)/S times as large as these classical ones.", "The values leave out spin–orbit coupling.", "The remaining notes are on the crystal's structure and ground state.", "The magnetic orders were compared without spin–orbit coupling, which is strong on Ru, and can change which is lowest.", "r²SCAN can choose the wrong magnetic order, or give one to a crystal that really has none."], "caution": "Some of these results are doubtful; see the notes after them.", "values": {"neel_temperature_K": null, "mean_field_temperature_K": null, "curie_weiss_temperature_K": -2.9, "model_keeps_the_order": false, "magnon_bandwidth_meV": null, "mean_spins_with_what_they_induce_μB": {"Ru": 1.0}, "chief_couplings": [{"pair": "Ru–Ru", "distance_Å": 4.78, "neighbours": 6, "spins": "67% opposed", "J_meV": -0.12}]}, "structure": {"cell": {"a": 4.783, "c": 25.207}, "sites": [["Tl", "3a", 0, 0, 0], ["Ru", "3b", 0, 0, 0.5], ["S", "6c", 0, 0, 0.2345], ["O", "6c", 0, 0, 0.2922], ["O", "18f", 0.0162, 0.3027, 0.215]], "relaxed_in": "r²SCAN", "starting_structure": "a calculated one, made by putting other elements into a structure from the Materials Project or the Crystallography Open Database and relaxing it with the learned potential PET-OMat"}, "ground_state": {"method": "r²SCAN", "program": "dft", "energy_above_hull_meV_per_atom": 0, "magnetic_order": "antiferromagnetic", "kind_of_order_is_decided_in_this_method": false}, "notes_on_the_results": {"notes": ["They are fitted to E = −Σ J e·e over pairs of unit vectors, so a positive J favours parallel spins. There are 2 couplings, out to 8.8 Å, which take in those of longer bonds. Of the couplings, 1 is too small to tell from none, and taken as none. The fit has no separate term for one bond within that reach, at 8.28 Å, so its coupling is either missing or taken in by others. The fit misses the energies by 0.00 meV per spin, where those energies span 0.50 meV per spin.", "All of one atom's couplings add up to: Ru +0.25 meV. In such a sum each counts as positive where it favours this order. In the model, parallel spins lie 0.50 meV per spin above this order, with the structure held.", "Cooled in UppASD, the model ends in a spiral or canted state, 0.06 meV per spin below this order. That gain is 33.3% of the cooled state's energy. In that state the Ru–Ru pairs at 4.78 Å that are parallel in this order have a mean cosine of −0.50, and the Ru–Ru pairs at 4.78 Å that are opposed in this order have a mean cosine of −0.50.", "In a classical Monte Carlo (UppASD) the cooled state orders at 0.45 K, against 1.4 K in mean field. Since that state isn't the collinear order that was calculated, neither of its temperatures is given as a value. In one direction its order has next to no stiffness, since its layers or chains are hardly coupled or since couplings cancel, and a lone layer or chain of such spins never quite orders. So the Monte Carlo's figure is only an estimate: the temperature at which the order spreads across the finite sample that was simulated, or across one of its layers. Whether and where the real crystal orders would depend on its anisotropy and on quantum fluctuations, which are left out.", "The remaining notes are on the crystal's structure and ground state.", "The magnetic order is undecided, since the lowest states are too close to rank with confidence.", "The gap depends on the order: in r²SCAN and on the same k-points, another state, with a net moment of 1.0 μB per formula unit, has a gap that is 0.11 eV narrower.", "Without a U, the gap in r²SCAN of a compound with moments on an open d shell can be several times too narrow."]}, "run_times": {"this_property": ["r²SCAN single point, 6 runs (24 atoms, spin-polarised): from 7 s (98 k-points) to 32 s (60 k-points) on 16 vCPUs, summing to 98 s.", "UppASD, classical Heisenberg Monte Carlo temperature scan with the model's ground state (2 spins and 6 couplings per cell, supercells of some thousands of spins): 37 s on 16 vCPUs (AMD EPYC).", "Together these used 36 vCPU-minutes."]}}